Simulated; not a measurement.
{"material": "amorphous B₀.₆P₀.₄O₁.₉ on monolayer WSe₂", "family": "amorphous insulators on monolayer channels", "design": {"channel": "WSe2", "host": "B", "guest": "P", "share": 0.4, "nitrogen": 0}, "what": "one periodic stack of amorphous B₀.₆P₀.₄O₁.₉ and monolayer WSe₂, with two interfaces", "formula": "W12B30H8O99P20Se24", "method": "A stack is periodic, with one perfect trigonal prismatic sheet of 12 formula units between the two faces of a film of the insulator. The film was melted and quenched alone by the learned potential PET-MAD, with every mass set to 25 u, and four hydrogens on each face, which extra anions balance (two H₂O in an oxide). Restraints kept it within 21 Å, the anions apart, and each hydrogen on an anion near its face. That potential, with D3's dispersion, laid the sheet on the film and set the stack's height. Then r²SCAN+rVV10 relaxed its atoms for up to about eight steps at Γ, and r²SCAN at one other k-point lined up the sheet and the film's middle by the potentials at their atoms. The insulator's edges are medians over 6 cells of the glass alone, which PET-MAD quenched and r²SCAN relaxed. They are from PBE0 with 1/ε∞ of exact exchange, in one snapshot of PET-MAD's zero-point and 300 K vibrations. The sheet is cut from the 2H crystal, as r²SCAN+rVV10 relaxes that. Its edges are the free sheet's in HSE06, each moved as spin–orbit coupling moves r²SCAN's. The code is our DFT code, but for the crystal, the spin–orbit shifts and the glass's ε∞, which are VASP's.", "check_against_measurements": {"summary": "This method failed its check, against 20 barriers for holes by photoemission on MoS₂ and WS₂ of one or more layers. A change of insulator was 1.31 eV off (root mean square), where 0.5 was allowed and predicting no change gives 1.28. The values were 1.0 eV off, and the worst, one each of TiO₂ and ZnO, 2.5 eV. Three changes of channel on silica were 0.95 eV off, against 0.57. Six conduction edges by internal photoemission were from 0.4 eV too low to 1.4 eV too high. These figures are from before hydrogen was tethered to the anions in the melt. The channel's gap, which the barrier for electrons subtracts, is unchecked, as are the density, the permittivity and the bonds.", "properties": {}}, "caveats": ["The barriers rest on the dipoles of the film's faces, which the potential and the assumed amount of hydrogen set, and the standard errors leave that out. The potential feels no long-range field, and nothing keeps a film unpolarised. So a stack's barriers are for the film's middle, between faces whose own can differ by 2 eV. An insulator that is grown on a sheet may meet it quite differently, and its screening of the sheet's gap isn't included.", "A stack has a gap if r²SCAN gives it over 0.3 eV at its one k-point. The others are averaged in, and the mean is unsound if they are the majority.", "By our own rule, a cell is partly crystallised if its cations' strongest Bragg peak is over half a perfect crystal's. Glassy ones have 0.15 to 0.4 of it, and some lie between.", "The hybrid's gaps of these glasses can miss those of real films by about 2 eV either way. Silica's is 9.9 eV against a measured 8.9 (Afanas'ev and Stesmans, 2000).", "The quick quench leaves defects in some films, such as molecules of water, or silicon with under four anions."], "this_stack": {"electron_barrier_ev": 1.689, "hole_barrier_ev": 6.417, "r2scan_gap_at_one_k_point_ev": 2.266}, "mean_of_all_stacks": {"electron_barrier_ev": 2.695, "hole_barrier_ev": 5.42, "percent_with_a_gap": 75.0}, "partly_crystallised": false, "strongest_bragg_peak_of_the_cations": 0.146, "closest_pair_across_without_hydrogen": {"atoms": "Se–O", "angstrom": 2.83}, "hydrogens_on_no_anion": 0, "oxygens_with_two_or_more_hydrogens": 1, "quench_ps": 15.0, "structure_from_learned_potential": {"lattice_angstrom": [[11.424, 0.0, 0.0], [-5.712, 9.894, 0.0], [0.0, 0.0, 28.457]], "sites_fractional": [["W", 0.1675, 0.6741, 0.0496], ["Se", 0.8347, 0.341, 0.9909], ["Se", 0.8333, 0.3405, 0.1078], ["W", 0.3335, 0.0069, 0.0495], ["Se", 0.0011, 0.6745, 0.9909], ["Se", 0.0006, 0.6745, 0.108], ["W", 0.1678, 0.1752, 0.0493], ["Se", 0.8335, 0.8401, 0.9915], ["Se", 0.8344, 0.842, 0.108], ["W", 0.3342, 0.5087, 0.0496], ["Se", 0.0014, 0.1757, 0.9914], ["Se", 0.0006, 0.1743, 0.1077], ["W", 0.5004, 0.8407, 0.0493], ["Se", 0.1675, 0.5078, 0.991], ["Se", 0.1679, 0.5084, 0.1085], ["W", 0.501, 0.3426, 0.049], ["Se", 0.1676, 0.0078, 0.9914], ["Se", 0.1669, 0.0079, 0.1078], ["W", 0.6669, 0.6748, 0.0499], ["Se", 0.334, 0.3419, 0.9907], ["Se", 0.3345, 0.3417, 0.1077], ["W", 0.8341, 0.0076, 0.0491], ["Se", 0.5009, 0.6744, 0.9908], ["Se", 0.5006, 0.6754, 0.1082], ["W", 0.668, 0.1742, 0.049], ["Se", 0.3337, 0.8407, 0.9909], ["Se", 0.3343, 0.8411, 0.108], ["W", 0.8346, 0.5078, 0.0494], ["Se", 0.5006, 0.1743, 0.9909], ["Se", 0.5008, 0.175, 0.1067], ["W", 0.0004, 0.8406, 0.0494], ["Se", 0.6684, 0.5092, 0.9909], ["Se", 0.6678, 0.5083, 0.1077], ["W", 0.0012, 0.3422, 0.0497], ["Se", 0.6679, 0.0074, 0.9905], ["Se", 0.6679, 0.0075, 0.1073], ["O", 0.5937, 0.9868, 0.6287], ["O", 0.6691, 0.1412, 0.4438], ["P", 0.9077, 0.1537, 0.8156], ["B", 0.6518, 0.2917, 0.3194], ["O", 0.9166, 0.4675, 0.8735], ["O", 0.27, 0.6196, 0.243], ["B", 0.2924, 0.678, 0.2858], ["B", 0.7821, 0.2317, 0.7536], ["B", 0.732, 0.4134, 0.7383], ["B", 0.9971, 0.9646, 0.504], ["P", 0.478, 0.761, 0.7604], ["O", 0.2985, 0.1522, 0.4876], ["O", 0.5716, 0.8705, 0.2246], ["B", 0.4538, 0.9341, 0.3839], ["O", 0.1517, 0.4026, 0.4137], ["O", 0.8611, 0.0871, 0.861], ["O", 0.4011, 0.1982, 0.8267], ["O", 0.8084, 0.324, 0.2388], ["O", 0.7915, 0.1435, 0.7839], ["O", 0.8142, 0.2258, 0.7068], ["O", 0.4986, 0.0648, 0.7882], ["B", 0.3706, 0.6141, 0.4897], ["O", 0.3741, 0.9735, 0.8535], ["P", 0.5893, 0.0846, 0.4913], ["O", 0.1044, 0.0003, 0.833], ["O", 0.8958, 0.3195, 0.4224], ["O", 0.4741, 0.6993, 0.5209], ["P", 0.8744, 0.7773, 0.4757], ["P", 0.0485, 0.4401, 0.4081], ["B", 0.0578, 0.5746, 0.3221], ["O", 0.9395, 0.835, 0.3585], ["O", 0.1516, 0.5841, 0.7466], ["P", 0.8289, 0.3363, 0.6711], ["O", 0.0263, 0.0847, 0.3408], ["O", 0.0754, 0.5456, 0.5979], ["O", 0.0172, 0.9063, 0.4626], ["O", 0.6861, 0.6692, 0.6353], ["P", 0.9123, 0.9501, 0.3347], ["O", 0.4312, 0.8652, 0.5677], ["O", 0.2728, 0.0223, 0.5593], ["O", 0.1788, 0.3685, 0.8737], ["O", 0.7458, 0.3222, 0.7677], ["B", 0.7548, 0.5995, 0.7932], ["O", 0.8817, 0.6546, 0.4889], ["O", 0.5689, 0.5337, 0.4108], ["O", 0.7468, 0.399, 0.6893], ["O", 0.4495, 0.0424, 0.3717], ["B", 0.1438, 0.6285, 0.4783], ["O", 0.8619, 0.8675, 0.5154], ["O", 0.1437, 0.872, 0.6208], ["P", 0.7912, 0.8048, 0.6479], ["P", 0.4864, 0.1267, 0.8379], ["O", 0.2605, 0.6231, 0.4854], ["O", 0.4417, 0.5557, 0.8646], ["B", 0.2395, 0.649, 0.7122], ["O", 0.6153, 0.1043, 0.2054], ["O", 0.4722, 0.6661, 0.3942], ["P", 0.4843, 0.5486, 0.8167], ["O", 0.9748, 0.7316, 0.5653], ["B", 0.708, 0.9764, 0.6105], ["O", 0.058, 0.555, 0.4417], ["O", 0.7683, 0.1222, 0.3693], ["O", 0.8328, 0.8226, 0.7028], ["O", 0.9328, 0.8581, 0.6228], ["O", 0.0495, 0.9452, 0.7447], ["P", 0.3695, 0.9158, 0.8008], ["O", 0.9219, 0.51, 0.5368], ["O", 0.0095, 0.3088, 0.8148], ["O", 0.7806, 0.7413, 0.222], ["O", 0.1684, 0.5355, 0.8261], ["B", 0.4602, 0.7738, 0.3927], ["O", 0.4288, 0.613, 0.7785], ["O", 0.3599, 0.8067, 0.4], ["O", 0.4301, 0.7692, 0.2988], ["B", 0.4878, 0.1743, 0.3837], ["B", 0.0874, 0.5411, 0.6444], ["B", 0.014, 0.8142, 0.6024], ["O", 0.9955, 0.5018, 0.2783], ["O", 0.995, 0.0019, 0.9164], ["P", 0.5334, 0.8434, 0.5396], ["B", 0.9818, 0.6523, 0.528], ["B", 0.8415, 0.2264, 0.5903], ["O", 0.8602, 0.7385, 0.78], ["O", 0.7765, 0.2748, 0.6233], ["O", 0.7846, 0.6596, 0.3003], ["O", 0.5672, 0.9096, 0.3813], ["O", 0.5823, 0.2802, 0.3591], ["P", 0.8795, 0.6852, 0.3415], ["P", 0.9298, 0.7894, 0.732], ["O", 0.8617, 0.0858, 0.4484], ["O", 0.6319, 0.6086, 0.807], ["O", 0.8157, 0.1009, 0.5922], ["B", 0.1047, 0.5683, 0.7916], ["P", 0.3779, 0.2598, 0.7789], ["O", 0.3815, 0.9823, 0.6241], ["O", 0.6471, 0.1611, 0.5341], ["P", 0.5746, 0.8362, 0.2765], ["O", 0.221, 0.1755, 0.7688], ["O", 0.7181, 0.5146, 0.7521], ["B", 0.7698, 0.7626, 0.2696], ["P", 0.813, 0.162, 0.422], ["O", 0.0853, 0.0638, 0.5314], ["O", 0.2049, 0.6278, 0.6659], ["O", 0.7791, 0.396, 0.3142], ["B", 0.7039, 0.984, 0.3525], ["B", 0.1207, 0.4063, 0.8407], ["O", 0.6282, 0.7391, 0.2824], ["O", 0.7896, 0.5953, 0.3835], ["B", 0.3902, 0.1367, 0.4626], ["O", 0.4274, 0.1988, 0.4203], ["O", 0.9936, 0.5777, 0.7998], ["B", 0.8997, 0.5327, 0.8359], ["O", 0.3779, 0.7382, 0.7197], ["O", 0.986, 0.7188, 0.7062], ["P", 0.0856, 0.043, 0.7869], ["P", 0.6523, 0.2282, 0.232], ["O", 0.872, 0.8982, 0.2834], ["O", 0.792, 0.5504, 0.8332], ["O", 0.6587, 0.9721, 0.3036], ["B", 0.9756, 0.46, 0.5664], ["O", 0.6198, 0.8489, 0.7509], ["O", 0.7594, 0.9212, 0.6443], ["O", 0.9781, 0.0925, 0.7825], ["B", 0.4746, 0.9505, 0.6095], ["O", 0.114, 0.7038, 0.5067], ["O", 0.427, 0.8179, 0.8045], ["B", 0.4774, 0.5732, 0.4241], ["O", 0.3937, 0.3955, 0.7976], ["O", 0.02, 0.4749, 0.359], ["O", 0.2956, 0.2579, 0.5666], ["O", 0.5894, 0.2001, 0.2829], ["O", 0.4446, 0.0581, 0.4784], ["O", 0.9814, 0.4397, 0.6716], ["O", 0.7579, 0.7335, 0.4398], ["O", 0.9968, 0.6639, 0.334], ["O", 0.4627, 0.2661, 0.7401], ["O", 0.7761, 0.915, 0.3609], ["O", 0.941, 0.3259, 0.5648], ["O", 0.6018, 0.2025, 0.8682], ["O", 0.2472, 0.8695, 0.7736], ["O", 0.6576, 0.8797, 0.5672], ["O", 0.2003, 0.6622, 0.318], ["O", 0.6002, 0.318, 0.2082], ["B", 0.8648, 0.4102, 0.2777], ["O", 0.4078, 0.5355, 0.4643], ["O", 0.5635, 0.9321, 0.4926], ["B", 0.2639, 0.9567, 0.6023], ["B", 0.7028, 0.617, 0.4109], ["P", 0.2455, 0.1344, 0.54], ["H", 0.7081, 0.6562, 0.2112], ["H", 0.174, 0.5607, 0.2382], ["H", 0.589, 0.9651, 0.2175], ["H", 0.5557, 0.2786, 0.1782], ["H", 0.2727, 0.4407, 0.879], ["H", 0.9396, 0.0315, 0.8998], ["H", 0.0479, 0.995, 0.8909], ["H", 0.8347, 0.4227, 0.8917]]}, "structure_after_r2scan": {"lattice_angstrom": [[11.424, 0.0, 0.0], [-5.712, 9.894, 0.0], [0.0, 0.0, 28.457]], "sites_fractional": [["W", 0.1343, 0.6337, 0.0446], ["Se", 0.8012, 0.2998, 0.9858], ["Se", 0.8023, 0.3013, 0.103], ["W", 0.3008, 0.9662, 0.0456], ["Se", 0.9681, 0.6345, 0.9857], ["Se", 0.9672, 0.6335, 0.1032], ["W", 0.1346, 0.1333, 0.0445], ["Se", 0.8, 0.7991, 0.9859], ["Se", 0.8005, 0.8004, 0.1029], ["W", 0.3009, 0.4669, 0.0443], ["Se", 0.9687, 0.1346, 0.9859], ["Se", 0.9676, 0.1332, 0.1032], ["W", 0.4677, 0.8005, 0.0445], ["Se", 0.1342, 0.4673, 0.9857], ["Se", 0.1347, 0.4671, 0.1032], ["W", 0.468, 0.3015, 0.0443], ["Se", 0.1367, 0.9667, 0.9866], ["Se", 0.1333, 0.9666, 0.1037], ["W", 0.6338, 0.6338, 0.0444], ["Se", 0.3009, 0.3, 0.9856], ["Se", 0.3011, 0.3007, 0.1031], ["W", 0.8012, 0.9669, 0.0442], ["Se", 0.4674, 0.634, 0.9856], ["Se", 0.4672, 0.6336, 0.1032], ["W", 0.6356, 0.1337, 0.0446], ["Se", 0.3009, 0.8011, 0.9861], ["Se", 0.301, 0.7991, 0.1037], ["W", 0.8012, 0.4672, 0.0442], ["Se", 0.4671, 0.1327, 0.9866], ["Se", 0.4695, 0.1355, 0.1031], ["W", 0.9676, 0.8005, 0.0445], ["Se", 0.6344, 0.4673, 0.9854], ["Se", 0.6349, 0.4684, 0.1027], ["W", 0.9682, 0.3004, 0.0445], ["Se", 0.6345, 0.967, 0.9856], ["Se", 0.6348, 0.9664, 0.103], ["O", 0.6195, 0.9982, 0.627], ["O", 0.6987, 0.1794, 0.4446], ["P", 0.8705, 0.1236, 0.8172], ["B", 0.6767, 0.3094, 0.3154], ["O", 0.8585, 0.4253, 0.8736], ["O", 0.3076, 0.6457, 0.2468], ["B", 0.3224, 0.7027, 0.2893], ["B", 0.7518, 0.2113, 0.7583], ["B", 0.7071, 0.3956, 0.7411], ["B", 0.0288, 0.9885, 0.5057], ["P", 0.4594, 0.7566, 0.7739], ["O", 0.3236, 0.1801, 0.4859], ["O", 0.5887, 0.8944, 0.2291], ["B", 0.4775, 0.9505, 0.3869], ["O", 0.1826, 0.4352, 0.4119], ["O", 0.8289, 0.0526, 0.8617], ["O", 0.3653, 0.2035, 0.8211], ["O", 0.8389, 0.3701, 0.235], ["O", 0.7511, 0.1186, 0.7883], ["O", 0.7901, 0.2068, 0.7117], ["O", 0.4743, 0.0706, 0.7911], ["B", 0.3886, 0.627, 0.4902], ["O", 0.3351, 0.9803, 0.8531], ["P", 0.6204, 0.1182, 0.4919], ["O", 0.0815, 0.9802, 0.8242], ["O", 0.9273, 0.3502, 0.4234], ["O", 0.5039, 0.731, 0.5132], ["P", 0.9056, 0.8031, 0.4768], ["P", 0.0778, 0.4712, 0.4078], ["B", 0.0848, 0.6053, 0.3225], ["O", 0.968, 0.8654, 0.3609], ["O", 0.144, 0.5748, 0.7623], ["P", 0.815, 0.3232, 0.6774], ["O", 0.0552, 0.1167, 0.346], ["O", 0.0425, 0.5627, 0.6146], ["O", 0.0498, 0.9313, 0.4644], ["O", 0.7224, 0.6907, 0.6112], ["P", 0.9422, 0.9823, 0.338], ["O", 0.4582, 0.8871, 0.5648], ["O", 0.3208, 0.0788, 0.5624], ["O", 0.1471, 0.306, 0.8668], ["O", 0.7192, 0.3057, 0.7711], ["B", 0.7281, 0.5872, 0.793], ["O", 0.9105, 0.6793, 0.4896], ["O", 0.6022, 0.5529, 0.4192], ["O", 0.7255, 0.3808, 0.6922], ["O", 0.4647, 0.0536, 0.3746], ["B", 0.1661, 0.6445, 0.4822], ["O", 0.8927, 0.8931, 0.5164], ["O", 0.1806, 0.9059, 0.617], ["P", 0.8097, 0.8093, 0.6392], ["P", 0.4481, 0.1339, 0.8385], ["O", 0.271, 0.6222, 0.4936], ["O", 0.4179, 0.475, 0.8654], ["B", 0.2232, 0.6416, 0.7264], ["O", 0.6866, 0.1301, 0.2068], ["O", 0.5269, 0.7025, 0.4031], ["P", 0.4599, 0.5213, 0.8174], ["O", 0.0016, 0.7594, 0.5659], ["B", 0.7354, 0.9936, 0.6082], ["O", 0.089, 0.5852, 0.4423], ["O", 0.7961, 0.1524, 0.371], ["O", 0.8028, 0.7822, 0.6947], ["O", 0.9673, 0.8769, 0.6289], ["O", 0.0163, 0.9328, 0.7371], ["P", 0.3466, 0.921, 0.8025], ["O", 0.9471, 0.5352, 0.5395], ["O", 0.9723, 0.2785, 0.816], ["O", 0.8141, 0.7876, 0.2229], ["O", 0.1276, 0.4962, 0.8394], ["B", 0.5007, 0.8009, 0.3985], ["O", 0.403, 0.6164, 0.7997], ["O", 0.3919, 0.8218, 0.4045], ["O", 0.4594, 0.7898, 0.3048], ["B", 0.5109, 0.1903, 0.3823], ["B", 0.064, 0.5426, 0.6596], ["B", 0.047, 0.8413, 0.6032], ["O", 0.0218, 0.5373, 0.279], ["O", 0.9702, 0.9519, 0.9104], ["P", 0.5619, 0.8712, 0.5351], ["B", 0.0091, 0.6765, 0.5305], ["B", 0.8596, 0.2438, 0.5949], ["O", 0.8344, 0.7252, 0.7762], ["O", 0.7796, 0.2738, 0.6274], ["O", 0.8228, 0.6959, 0.2992], ["O", 0.5988, 0.9381, 0.3856], ["O", 0.6024, 0.2893, 0.3551], ["P", 0.9101, 0.7174, 0.3418], ["P", 0.9066, 0.7709, 0.7289], ["O", 0.8836, 0.115, 0.451], ["O", 0.6067, 0.5995, 0.804], ["O", 0.844, 0.1214, 0.5934], ["B", 0.0806, 0.5472, 0.805], ["P", 0.3401, 0.2488, 0.7704], ["O", 0.4168, 0.0094, 0.622], ["O", 0.6804, 0.1865, 0.5358], ["P", 0.6004, 0.8623, 0.2797], ["O", 0.18, 0.1707, 0.7644], ["O", 0.6894, 0.4956, 0.7531], ["B", 0.8016, 0.8009, 0.2702], ["P", 0.8405, 0.1937, 0.4233], ["O", 0.1161, 0.0863, 0.5337], ["O", 0.1827, 0.6249, 0.6806], ["O", 0.8028, 0.419, 0.3132], ["B", 0.7321, 0.0128, 0.3548], ["B", 0.0869, 0.3632, 0.8436], ["O", 0.6614, 0.771, 0.286], ["O", 0.8142, 0.6226, 0.382], ["B", 0.4195, 0.168, 0.4621], ["O", 0.4573, 0.2238, 0.4191], ["O", 0.9761, 0.5696, 0.8097], ["B", 0.8653, 0.5134, 0.84], ["O", 0.3631, 0.7263, 0.7313], ["O", 0.9715, 0.702, 0.7071], ["P", 0.0526, 0.0275, 0.7809], ["P", 0.6909, 0.2503, 0.2272], ["O", 0.9041, 0.9354, 0.2865], ["O", 0.7663, 0.5439, 0.8336], ["O", 0.6834, 0.9988, 0.3072], ["B", 0.979, 0.4833, 0.576], ["O", 0.6017, 0.8358, 0.7632], ["O", 0.7823, 0.9288, 0.6395], ["O", 0.9355, 0.0639, 0.7804], ["B", 0.5033, 0.9699, 0.6073], ["O", 0.1406, 0.7249, 0.5096], ["O", 0.4099, 0.8293, 0.8125], ["B", 0.5114, 0.5944, 0.4302], ["O", 0.3772, 0.3992, 0.7792], ["O", 0.0436, 0.5039, 0.3596], ["O", 0.3207, 0.3037, 0.5602], ["O", 0.6227, 0.222, 0.278], ["O", 0.4767, 0.0959, 0.4813], ["O", 0.9662, 0.4271, 0.6841], ["O", 0.7925, 0.7624, 0.44], ["O", 0.029, 0.6977, 0.3369], ["O", 0.4128, 0.2298, 0.7321], ["O", 0.8055, 0.9455, 0.3641], ["O", 0.9575, 0.3534, 0.5729], ["O", 0.5571, 0.2142, 0.8705], ["O", 0.232, 0.8664, 0.7709], ["O", 0.6876, 0.9071, 0.5614], ["O", 0.2279, 0.6901, 0.3199], ["O", 0.6168, 0.309, 0.1985], ["B", 0.8909, 0.4446, 0.2761], ["O", 0.4218, 0.5451, 0.4654], ["O", 0.5901, 0.9644, 0.4897], ["B", 0.3024, 0.995, 0.6012], ["B", 0.7343, 0.6421, 0.413], ["P", 0.2773, 0.1737, 0.5389], ["H", 0.7371, 0.7139, 0.208], ["H", 0.2142, 0.5896, 0.2377], ["H", 0.6305, 0.9971, 0.2187], ["H", 0.5624, 0.2515, 0.1721], ["H", 0.2402, 0.3682, 0.8767], ["H", 0.9114, 0.9811, 0.8966], ["H", 0.0251, 0.954, 0.8843], ["H", 0.7699, 0.3758, 0.8877]]}, "definitions": "The barrier for holes is the channel's valence edge less the insulator's, and that for electrons is the insulator's conduction edge less the channel's. By our own rule, the glass's valence edge passes over one filled level for every 20 anions, which in oxides usually puts it 0.2 to 0.7 eV under the highest, and with nitrogen can put it further. Its conduction edge passes over up to as many empty levels that are spread over fewer than ten atoms.", "run_times": ["r²SCAN and HSE06 on the channel in our DFT code, 2 runs (3 to 12 atoms): 24 to 45 s each on 16 vCPUs (AMD EPYC, Intel Xeon).", "melt, quench and vibrations of the glass with PET-MAD, 6 runs (116 atoms): 2,556 to 2,947 s each on 4 vCPUs (AMD EPYC).", "r²SCAN relaxation of the glass in our DFT code, 6 runs (116 atoms): 564 to 1,702 s each on 16 vCPUs (AMD EPYC).", "levels of the glass in our DFT code, once with HSE06 and twice with dielectric-dependent PBE0, 6 runs (116 atoms): 204 to 500 s each on 16 vCPUs (AMD EPYC).", "melt and quench of the film with PET-MAD, 16 runs (157 atoms): 1,180 to 2,728 s each on 4 vCPUs (AMD EPYC, Intel Xeon).", "relaxation of the sheet on the film with PET-MAD and D3, 16 runs (193 atoms): 499 to 856 s each on 4 vCPUs (AMD EPYC).", "r²SCAN+rVV10 relaxation of the stack in our DFT code, 16 runs (193 atoms): 77 to 169 s each on 16 vCPUs (AMD EPYC, Intel Xeon)."]}